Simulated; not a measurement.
{"formula": "BaLaMnNbO6", "space_group": "P1", "property": "effective masses", "method": {"name": "r²SCAN+U without spin–orbit coupling or phonons, as the bare bands' conductivity masses, averaged over each edge's carriers at 300 K", "program": "The DFT code and BoltzTraP2 26.3.1"}, "notes": ["A carrier's mass is the harmonic mean over directions.", "The distance to the next band is the least at one k-point, among the states within 0.1 eV of the edge.", "The moments are held in their order, which a real crystal may have lost at 300 K. Another order, even of nearly the same energy, can halve or double a heavy mass.", "These masses can depend strongly on the U, and with the same U two codes differed by a quarter in one of our tests. Real carriers in such a crystal may hop as small polarons, which are left out.", "The remaining notes are on the crystal's structure and ground state.", "In our tests on oxides of divalent Mn or Ni, the gap in r²SCAN with a U was mostly too narrow, by up to 1.8 eV.", "r²SCAN+U can choose the wrong magnetic order, or give one to a crystal that really has none."], "caution": "Some of these results are doubtful; see the notes after them.", "values": {"electron_mass_mₑ": 3.2, "electron_masses_by_direction_mₑ": {"at 14° from [101]": 1.8, "at 12° from [11−1]": 3.6, "at 18° from the normal to the ac plane": 8.3}, "electron_density_of_states_mass_mₑ": 6.8, "effective_density_of_conduction_states_at_300_K_per_cm3": 4.4e+20, "distance_to_the_next_conduction_band_of_its_spin_eV": 0.02, "hole_mass_mₑ": 5.5, "hole_masses_by_direction_mₑ": {"at 6° from [110]": 3.0, "at 7° from [1−10]": 5.5, "at 3° from the normal to the ab plane": 38}, "hole_density_of_states_mass_mₑ": 6.1, "effective_density_of_valence_states_at_300_K_per_cm3": 3.8e+20, "distance_to_the_next_valence_band_of_its_spin_eV": 0.1}, "structure": {"cell": {"a": 5.767, "b": 5.76, "c": 5.759, "alpha": 90.42, "beta": 119.45, "gamma": 119.49}, "sites": [["Ba", "1a", 0, 0, 0], ["La", "1a", 0.0035, 0.5163, 0.4869], ["Mn", "1a", 0.5026, 0.2529, 0.75], ["Nb", "1a", 0.5025, 0.7498, 0.2528], ["O", "1a", 0.0226, 0.5321, 0.0577], ["O", "1a", 0.4651, 0.5467, 0.5311], ["O", "1a", 0.4629, 0.9168, 0.95], ["O", "1a", 0.4957, 0.4598, 0.0626], ["O", "1a", 0.5923, 0.0866, 0.4827], ["O", "1a", 0.984, 0.9446, 0.4821]], "relaxed_in": "r²SCAN+U (U = 1.7 eV on Mn)", "starting_structure": "a calculated one from the Alexandria database"}, "ground_state": {"method": "r²SCAN+U", "program": "dft", "energy_above_hull_meV_per_atom": 21, "magnetic_order": "antiferromagnetic"}, "notes_on_the_results": {"notes": ["The magnetic cell is twice as large as the crystal's primitive cell. That folds the bands, so the next band can be the same one, brought from another wavevector.", "The remaining notes are on the crystal's structure and ground state.", "In rougher runs, whose k-points may differ, another magnetic order lies only 1.7 meV per Mn above the one that is given, and has a gap in r²SCAN+U that is about 0.4 eV narrower."], "on_the_method": {"known_error": "We have no test on magnets or on bands as narrow as its electrons' and holes', whose masses depend strongly on the functional and the U, and whose real carriers often hop as small polarons."}}, "run_times": {"this_property": ["r²SCAN+U single point with band energies, 6 runs (20 atoms, 180 k-points, spin-polarised): from 52 s (bands at 1 k-point) to 2.8 min (bands at 320 k-points) on 16 vCPUs (AMD EPYC), summing to 10 min.", "BoltzTraP2, band interpolation and Boltzmann transport (20 atoms, 16 bands, 561 irreducible k-points): 18 s on 4 vCPUs (Intel Xeon).", "Together these used 2.7 vCPU-hours."]}}